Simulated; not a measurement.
{"material": "rutile TiO₂ with 2 Si for Ti in 8 formula units, with its cations in a quasi-random order, stress-free", "wanted": "its energy against competing phases", "series": ["rutile TiO₂ with 2 M for Ti in 8 formula units, with its cations in a quasi-random order, stress-free: M changes", "rutile TiO₂ with n times 1 Si for Ti, with its cations in a quasi-random order, stress-free: the share changes"], "method": "Plane-wave PAW DFT in VASP 6.6.1 (a patched build, r10), at 0 K and without spin, in a neutral periodic cell, Ti₆Si₂O₁₆. It has a cutoff of 600 eV, mostly the GW potentials, a correction for Pulay stress, and 16 k-points, moved a quarter of a step off Γ. Its cations' order is the one in that cell whose pair correlations are nearest to a random alloy's. The learned potential PET-MAD searched for distortions from 34 shaken starts, and PBEsol relaxed its lowest minimum. As the cell repeats, its added Si atoms form endless rows of sites under 4.7 Å apart. Each functional relaxed the atoms and the lattice itself, and went on downhill wherever a vibration at Γ was unstable, alone or with a strain, whose stiffness was taken from the learned potential. So only distortions with this cell's period were tried. Each other phase has its own search and relaxations, in a cell and on a k-mesh of its own. The α-PbO₂-type and brookite cells had no test of their vibrations in DFT. HSE06's energies are for the r²SCAN+rVV10 structures, as PBEsol's on a fine k-mesh plus the hybrid's change from it on a coarse one.", "definitions": "A formula unit is that of the undoped host, TiO₂, with its share of any added or missing atoms. Energies have no zero-point or thermal part, and no surfaces. A cell's framework is the bonds of the cations on Ti's sites, up to 1.3 times each one's mean length. The cell counts as its phase while it keeps most of the ideal framework's bonds, gains few others, and keeps roughly its shape, so it may be tilted, distorted, or rebuilt around a dopant. Coordinations are Hoppe's effective ones.", "known_errors": ["Against measurements, where the first method is judged by marks that were set beforehand.", "The enthalpy from undoped rutile to anatase, brookite and α-PbO₂-type TiO₂, in r²SCAN+rVV10, PBEsol, the LDA and HSE06: 3 changes are off by 169%, 287%, 240% and 305% of their mean size (mark 50%); the sign is right in 0, 0, 0 and 0 of 3 (mark 100%). That misses.", "Every method here puts undoped anatase, brookite and α-PbO₂-type TiO₂ below rutile, though all three are measured to lie above it.", "In four cases, finer k-meshes moved these energies by up to 1.5 meV per formula unit (6% of that difference), and HSE06's by up to 4 meV (1% of that one).", "A doped cell is one arrangement, and not an average over them. So the arrangement, and the cell's shape, can decide the sign of a change, and of a trend with the share.", "The learned potential slightly favours polar forms. Of the first 135 cells that were searched again from another seed, two ended lower, by 1 and 4 meV per formula unit. "], "the anatase phase's energy over the rutile one's, in meV per formula unit": {"r²SCAN+rVV10": 20.4, "PBEsol": -37.4, "LDA": -14.1, "HSE06": -54.0, "methods_agree_on_the_sign": "no"}, "the α-PbO₂-type phase's energy over the rutile one's, in meV per formula unit": {"r²SCAN+rVV10": -25.6, "PBEsol": -26.5, "LDA": -42.8, "HSE06": 2.9, "methods_agree_on_the_sign": "no"}, "the brookite phase's energy over the rutile one's, in meV per formula unit": {"r²SCAN+rVV10": -19.7, "PBEsol": -46.7, "LDA": -43.7, "HSE06": -32.3, "methods_agree_on_the_sign": "yes"}, "changes": {"from": "rutile TiO₂, stress-free", "the anatase phase's energy over the rutile one's, in meV per formula unit": {"r²SCAN+rVV10": 24.7, "PBEsol": 25.4, "LDA": 20.5, "HSE06": 37.3, "methods_agree_on_the_sign": "yes"}, "the α-PbO₂-type phase's energy over the rutile one's, in meV per formula unit": {"r²SCAN+rVV10": 1.0, "PBEsol": -4.1, "LDA": -14.3, "HSE06": 9.1, "methods_agree_on_the_sign": "no"}, "the brookite phase's energy over the rutile one's, in meV per formula unit": {"r²SCAN+rVV10": -4.0, "PBEsol": -5.4, "LDA": -12.3, "HSE06": 8.5, "methods_agree_on_the_sign": "no"}}, "each_phase_in_r²SCAN+rVV10": {"rutile": {"space_group": "Cm", "a_b_c_A": [4.519, 4.519, 2.883], "volume_per_formula_unit_A3": 29.42, "mean_bond_A_and_coordination": {"Ti": [1.941, 5.8], "Si": [1.772, 5.5]}, "framework's_bonds": {"ideal": 48, "lost": 1, "new": 0}, "largest_shift_from_an_ideal_site_A": 0.29, "HSE06_gap_eV": 3.5}, "anatase": {"space_group": "C2/m", "a_b_c_A": [3.697, 3.697, 9.302], "volume_per_formula_unit_A3": 31.78, "mean_bond_A_and_coordination": {"Ti": [1.936, 5.9], "Si": [1.799, 6.0]}, "framework's_bonds": {"ideal": 48, "lost": 0, "new": 0}, "largest_shift_from_an_ideal_site_A": 0.23, "HSE06_gap_eV": 3.49}, "α-PbO₂-type": {"space_group": "Pc", "a_b_c_A": [4.447, 5.349, 4.784], "volume_per_formula_unit_A3": 28.45, "mean_bond_A_and_coordination": {"Ti": [1.935, 5.6], "Si": [1.796, 5.7]}, "framework's_bonds": {"ideal": 48, "lost": 0, "new": 0}, "largest_shift_from_an_ideal_site_A": 0.19, "HSE06_gap_eV": 4.0}, "brookite": {"space_group": "Pc", "a_b_c_A": [8.948, 5.311, 5.03], "volume_per_formula_unit_A3": 29.88, "mean_bond_A_and_coordination": {"Si": [1.794, 6.0], "Ti": [1.936, 5.7]}, "framework's_bonds": {"ideal": 48, "lost": 0, "new": 0}, "largest_shift_from_an_ideal_site_A": 0.16, "HSE06_gap_eV": 3.89}}, "run_times": ["a search with the learned potential PET-MAD, 4 runs (24 atoms): 49 to 112 s each on 16 vCPUs (AMD EPYC, Intel Xeon).", "PBEsol relaxation in VASP, 9 runs (24 atoms): 54 to 384 s each on 16 vCPUs (AMD EPYC, Intel Xeon).", "PBEsol forces on displaced atoms in VASP, 10 runs (24 atoms): 438 to 817 s each on 16 vCPUs (AMD EPYC, Intel Xeon).", "r²SCAN+rVV10 relaxation in VASP, 4 runs (24 atoms): 227 to 730 s each on 16 vCPUs (AMD EPYC, Intel Xeon).", "PBEsol permittivity and Born charges by perturbation theory in VASP, 3 runs (24 atoms): 492 to 1,196 s each on 16 vCPUs (AMD EPYC, Intel Xeon).", "r²SCAN+rVV10 forces on displaced atoms in VASP, 6 runs (24 atoms): 362 to 1,001 s each on 16 vCPUs (AMD EPYC).", "r²SCAN+rVV10 relaxation under constant forces in VASP, 3 runs (24 atoms): 451 to 1,273 s each on 16 vCPUs (AMD EPYC, Intel Xeon).", "r²SCAN+rVV10 levels on a fine mesh in VASP (24 atoms): 284 s on 16 vCPUs (Intel Xeon).", "PBEsol relaxation under constant forces in VASP, 2 runs (24 atoms): 254 to 401 s each on 16 vCPUs (AMD EPYC, Intel Xeon).", "PBEsol levels on a fine mesh in VASP, 5 runs (24 atoms): 166 to 323 s each on 16 vCPUs (AMD EPYC, Intel Xeon).", "LDA relaxation in VASP, 4 runs (24 atoms): 65 to 276 s each on 16 vCPUs (AMD EPYC, Intel Xeon).", "LDA forces on displaced atoms in VASP, 3 runs (24 atoms): 387 to 725 s each on 16 vCPUs (AMD EPYC).", "LDA permittivity and Born charges by perturbation theory in VASP (24 atoms): 605 s on 16 vCPUs (AMD EPYC).", "LDA relaxation under constant forces in VASP, 2 runs (24 atoms): 418 to 438 s each on 16 vCPUs (AMD EPYC).", "LDA levels on a fine mesh in VASP (24 atoms): 169 s on 16 vCPUs (Intel Xeon).", "HSE06 single point in VASP, 4 runs (24 atoms): 367 to 774 s each on 32 vCPUs (AMD EPYC, Intel Xeon).", "dielectric-dependent hybrid single point in VASP (24 atoms): 438 s on 32 vCPUs (AMD EPYC)."]}